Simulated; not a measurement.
{"subject": "A step of wet etching: the Zr–O bond of Zr(OSiH₃)₂(OH)–OSiH₃, attacked in water by H₃O⁺ (hydrolysis), with 3 further water molecules", "context": "The cluster is a free molecule that stands for one site of a silicate of Zr, with no lattice to hold it. A metal starts with at most four neighbours here, fewer than it has in many solids, and so may react far more easily than its film. Its levels include its uptake of water, which is taken to be fast, so they aren't like for like with a nonmetal's. It can take up only the case's own few waters, which it shares with any second metal, so it may still have too few. The etchant is met in acid baths. Clusters and etchants are crossed systematically, so this needn't be a workable etch, and one step's rate isn't a film's etch rate.", "cluster_smiles": "[OH][Zr:1]([O][SiH3])([O][SiH3])[O:2][SiH3]", "etchant_smiles": "[OH3+:3]", "numbered_atoms": "1 is the centre, 2 leaves it, and 3 or an atom like it attacks. Protons on N, O, S and halogens are free to move, so the names are of the starting forms.", "total_charge": 1, "method": {"search": "A learned potential (OrbMol-v2), with a correction for the solvent that we fitted to DFT, searched at random for the complexes, intermediates and saddles, with protons passing directly or by way of the other molecules. It kept only paths on which the named etchant breaks the named bond, though a water may bind the centre too, and which leave the cluster's other bonds whole. So an attack by another of the molecules, on another bond or on a capping group may be faster. It also left out structures with a further bridge to a metal, which can be much lower. Most of that search ran on a quicker network that we taught to copy the potential, which then refined the lowest. A second search tried more of the waters on each metal, and other ways of sharing them and their protons, at the minima and saddles of the likelier paths, and a third did so again at those that then seemed to decide the barrier. DFT converged those that seemed clearly lower, and ωB97M-V chose among them. B3LYP-D4 binds each of a metal's ligands about 10 kJ/mol more weakly than ωB97M-V. That, and its liking for H₃O⁺, were then allowed for in choosing those forms, the paths and the side wells. All structures are closed shells, so no path by way of radicals, or of the solid's own electrons and holes, was searched.", "structures_and_vibrations": "B3LYP-D4 in PySCF, in a C-PCM continuum of water with SMD's radii (but at least 2 Å for metals), then converged the lowest candidates, followed each saddle downhill to both its ends by relaxations in short steps, and gave the vibrations, by differences of its forces. Its basis is def2-SVP on H to F, and def2-TZVP on heavier atoms without the main groups' f functions, with diffuse functions on N, chalcogens and halogens. Every structure, vibration and energy here is from DFT or beyond. ", "energies": "Final energies are single points by PySCF, in the def2-TZVPD basis with density fitting, in SMD's continuum of water at 25 °C, with SMD18's radii for Br and I and at least 2 Å for each metal. Elements past Kr have def2's scalar-relativistic core potentials, and there is no other relativity, no spin–orbit coupling and no counterpoise correction. The second continuum is C-PCM, with 1.2 times the van der Waals radii (1.32 Å for H, and at least 2.4 Å for metals) and no surface tensions. The values in a vacuum are on the same structures. There most ions with two or more negative charges don't bind their last electrons, which only the basis holds in. CCSD(T) is a composite estimate of its basis limit in a vacuum, with ωB97M-V's solvation energy added: Hartree–Fock in quadruple zeta, MP2's correlation extrapolated from triple and quadruple zeta (both by PySCF), and Psi4's DLPNO-CCSD(T) less its local MP2 in triple zeta, with its normal cut-offs, but for a tight one on pairs and looser ones on triples. The bases are jun-cc-pV(n+d)Z for H, B to F and Al to Cl, cc-pwCVnZ for the d block, and aug-cc-pwCVnZ less its highest diffuse shell for the heavier p block, with core potentials from Cu on. The d block's outer cores and the heavier p block's d shells are correlated, and other cores are frozen. On 14 small reactions of ours, the local approximation was 0.014 eV (0.6% of their mean size) from canonical CCSD(T) on average, and at most 0.04 eV (3%), and bound every complex a little too weakly.", "charges_and_bond_orders": "Charges, Wiberg's bond orders (both in intrinsic atomic orbitals) and frontier levels are ωB97M-V's in SMD. Atoms are numbered by their lines in that point's own structure, and angles are in degrees.", "free_energies": "A free energy adds to each method's energy the zero-point and thermal terms of a rigid rotor and harmonic oscillator, with Grimme's free-rotor entropy for soft modes, at 1 mol/L. Each state is the lowest arrangement that was found for it, with no symmetry number or entropy of conformers, so values are for one bond. Changes of conformer and of hydrogen bonds, the moves of protons away from an intermediate's centre or within the reactants' and products' complexes, and a metal's uptake of water are all taken to be fast.", "barriers_and_rates": "The barrier is the largest rise in free energy along the path, from the separate reactants, their complex, or any intermediate that is reached before that rise's top. B3LYP-D4, with estimated thermal terms, judges which minima off the path are so reached. But where such a minimum seemed deep enough to raise the barrier, and its way in lay within about 30 kJ/mol of that top, ωB97M-V at 25 °C settles it for all methods. Every method's barrier is along the path that is lowest by ωB97M-V, which needn't be its own lowest. Rates are Eyring's, with no tunnelling or recrossing. The continuum is that of pure water at 25 °C at every temperature, which is a rough stand-in for a hot or concentrated bath, and its own entropy is counted in the energy. Bringing molecules together costs a gas's entropy here, so a barrier from the separate reactants probably grows too fast with temperature, by roughly 15 kJ/mol in 100 K, and these rates give no reliable activation energy."}, "known_errors": "These calculations missed their check against measurements, in every method. On 31 measured rates of molecules in water, ωB97M-V's barriers are 13 kJ/mol (17%) off on average, which is over a hundredfold in rate. It orders 49 of 53 clearly different pairs of molecules' rates rightly, but its differences are about as far off as the measured ones are large. Against 19 etch rates of Si, Ge and their compounds, each taken as one site's barrier, it's 27 kJ/mol (30%) off, and orders only 16 of 21 clear pairs rightly, so it doesn't predict selectivities. Its 22 activation energies are 30 kJ/mol (51%) too low on average. No molecule tested an oxidation, fluoride's attack on Si, or any bond of Si or Ge but Si–O, and nothing tested HfO₂, ZrO₂, a low-k film or any III–V compound but AlN. For metals, ωB97M-V's barriers are 15 kJ/mol (29%) too low on average for eight exchanges on dissolved Al and Ga. Against nine etch rates of metals' oxides they are 44 (54%) too low, and order only 8 of 14 clear pairs rightly. Water's own path also runs in such a bath, so a barrier above water's doesn't mean that this etchant slows the step. In our own tests, three new searches in place of the one, with an earlier and less thorough way of following them up, moved 102 barriers by 4 kJ/mol (6%) on average, 13 of them by over 10, and by at most 26. Converging and vibrating the structures again in a triple-zeta basis on every atom moved 21 smaller cases' barriers by 1.2 kJ/mol (1.4%) on average, and by at most 4. The forces leave out the grid's response. Adding it, on a finer grid, moved 34 structures' free energies by 0.3 kJ/mol on average (0.4% of a typical barrier), and by at most 3.", "separate_reactants": {"about": "The zero of every level is the cluster alone at 1 mol/L, and the etchant together with its waters at 1 mol/L, each in the continuum. Its metal has taken up no more water there, so the other levels include any that it then binds.", "cluster": {"centre": "Zr2", "centre's_charge": 1.85, "centre's_neighbours": [{"atoms": "Zr2–O7", "group": "O(Si), which leaves", "length_ang": 1.971, "bond_order": 0.85, "charge": -0.94, "hydrogen_bonds_accepted": 0}, {"atoms": "Zr2–O1", "group": "OH", "length_ang": 1.984, "bond_order": 0.89, "charge": -0.85, "hydrogen_bonds_accepted": 0, "angle_from_the_leaving_atom": 111}, {"atoms": "Zr2–O3", "group": "O(Si)", "length_ang": 1.972, "bond_order": 0.85, "charge": -0.94, "hydrogen_bonds_accepted": 0, "angle_from_the_leaving_atom": 108}, {"atoms": "Zr2–O5", "group": "O(Si)", "length_ang": 1.974, "bond_order": 0.86, "charge": -0.93, "hydrogen_bonds_accepted": 0, "angle_from_the_leaving_atom": 110}], "highest_filled_eV": -10.666, "lowest_empty_eV": 0.577, "imaginary_modes_counted_as_real_per_cm": ["10i"]}, "etchant_with_its_waters": {"molecules": "H₃O⁺ + 3 H₂O", "highest_filled_eV": -12.24, "imaginary_modes_counted_as_real_per_cm": ["30i"]}}, "mechanism": "hydrolysis, in which the metal's uptake of water isn't counted as a step of its own", "lowest_path_found": [{"point": "the reactants' complex", "molecules": "Si₃ZrH₁₅O₆⁺ + 2 H₂O", "free_energy_at_25_C_kJ_per_mol": {"ωB97M-V": -51.7, "PBE0-D3(BJ)": -37.1, "r²SCAN-D4": -44.1, "LC-ωPBE-D3(BJ)": -44.7, "ωB97M-V in C-PCM": -61.0}, "energy_without_thermal_terms_by_ωB97M-V_kJ_per_mol": -141.5, "centre": "Zr2", "centre's_charge": 1.74, "centre's_neighbours": [{"atoms": "Zr2–O7", "group": "O(Si), which leaves", "length_ang": 1.982, "bond_order": 0.86, "charge": -0.92, "hydrogen_bonds_accepted": 0}, {"atoms": "Zr2–O1", "group": "OH₂", "length_ang": 2.302, "bond_order": 0.32, "charge": -0.71, "hydrogen_bonds_accepted": 0, "angle_from_the_leaving_atom": 88}, {"atoms": "Zr2–O3", "group": "O(Si)", "length_ang": 1.981, "bond_order": 0.86, "charge": -0.91, "hydrogen_bonds_accepted": 0, "angle_from_the_leaving_atom": 103}, {"atoms": "Zr2–O5", "group": "O(Si)", "length_ang": 1.985, "bond_order": 0.85, "charge": -0.92, "hydrogen_bonds_accepted": 0, "angle_from_the_leaving_atom": 101}, {"atoms": "Zr2–O10", "group": "OH₂", "length_ang": 2.302, "bond_order": 0.31, "charge": -0.71, "hydrogen_bonds_accepted": 0, "angle_from_the_leaving_atom": 86}, {"atoms": "Zr2–O12", "group": "OH₂", "length_ang": 2.279, "bond_order": 0.34, "charge": -0.72, "hydrogen_bonds_accepted": 0, "angle_from_the_leaving_atom": 163}], "imaginary_modes_counted_as_real_per_cm": ["4i"]}, {"point": "saddle 1", "what": "Between the two ends of its descents, Zr2–O7 breaks.", "unstable_mode_per_cm": "92i", "that_mode_mostly_changes": ["Zr2–O7"], "free_energy_at_25_C_kJ_per_mol": {"ωB97M-V": -5.4, "PBE0-D3(BJ)": 16.6, "r²SCAN-D4": 5.9, "LC-ωPBE-D3(BJ)": 1.4, "ωB97M-V in C-PCM": -18.2}, "energy_without_thermal_terms_by_ωB97M-V_kJ_per_mol": -86.7, "centre": "Zr2", "centre's_charge": 1.74, "centre's_neighbours": [{"atoms": "Zr2–O7", "group": "OH(Si), which leaves", "length_ang": 3.037, "bond_order": 0.07, "charge": -0.88, "hydrogen_bonds_accepted": 0}, {"atoms": "Zr2–O1", "group": "OH₂", "length_ang": 2.297, "bond_order": 0.33, "charge": -0.7, "hydrogen_bonds_accepted": 0, "angle_from_the_leaving_atom": 132}, {"atoms": "Zr2–O3", "group": "O(Si)", "length_ang": 1.985, "bond_order": 0.83, "charge": -0.92, "hydrogen_bonds_accepted": 0, "angle_from_the_leaving_atom": 69}, {"atoms": "Zr2–O5", "group": "O(Si)", "length_ang": 1.984, "bond_order": 0.84, "charge": -0.92, "hydrogen_bonds_accepted": 0, "angle_from_the_leaving_atom": 68}, {"atoms": "Zr2–O9", "group": "OH", "length_ang": 1.989, "bond_order": 0.89, "charge": -0.84, "hydrogen_bonds_accepted": 0, "angle_from_the_leaving_atom": 69}, {"atoms": "Zr2–O11", "group": "OH₂", "length_ang": 2.302, "bond_order": 0.32, "charge": -0.71, "hydrogen_bonds_accepted": 0, "angle_from_the_leaving_atom": 137}, {"atoms": "Zr2–O12", "group": "OH₂", "length_ang": 2.333, "bond_order": 0.29, "charge": -0.7, "hydrogen_bonds_accepted": 0, "angle_from_the_leaving_atom": 133}]}, {"point": "the products' complex", "molecules": "Si₂ZrH₁₃O₆⁺ + SiH₄O + H₂O", "free_energy_at_25_C_kJ_per_mol": {"ωB97M-V": -18.8, "PBE0-D3(BJ)": -5.1, "r²SCAN-D4": -14.0, "LC-ωPBE-D3(BJ)": -12.6, "ωB97M-V in C-PCM": -29.3}, "energy_without_thermal_terms_by_ωB97M-V_kJ_per_mol": -102.2, "centre": "Zr2", "centre's_charge": 1.74, "centre's_neighbours": [{"atoms": "Zr2–O7", "group": "OH(Si), which leaves", "length_ang": 3.996, "bond_order": 0, "charge": -0.87, "hydrogen_bonds_accepted": 2}, {"atoms": "Zr2–O1", "group": "OH₂", "length_ang": 2.286, "bond_order": 0.33, "charge": -0.7, "hydrogen_bonds_accepted": 0}, {"atoms": "Zr2–O3", "group": "O(Si)", "length_ang": 1.984, "bond_order": 0.85, "charge": -0.92, "hydrogen_bonds_accepted": 0}, {"atoms": "Zr2–O5", "group": "O(Si)", "length_ang": 1.984, "bond_order": 0.84, "charge": -0.92, "hydrogen_bonds_accepted": 0}, {"atoms": "Zr2–O10", "group": "OH₂", "length_ang": 2.308, "bond_order": 0.31, "charge": -0.71, "hydrogen_bonds_accepted": 0}, {"atoms": "Zr2–O11", "group": "OH₂", "length_ang": 2.29, "bond_order": 0.33, "charge": -0.71, "hydrogen_bonds_accepted": 0}, {"atoms": "Zr2–O12", "group": "OH", "length_ang": 1.979, "bond_order": 0.93, "charge": -0.82, "hydrogen_bonds_accepted": 0}]}], "barrier": {"at_25_C_kJ_per_mol": {"ωB97M-V": 46.3, "PBE0-D3(BJ)": 53.7, "r²SCAN-D4": 50.0, "LC-ωPBE-D3(BJ)": 46.1, "ωB97M-V in C-PCM": 42.8}, "range_over_the_methods_kJ_per_mol": 10.9, "that_range_as_percent_of_ωB97M-V's_barrier": 24, "by_ωB97M-V_it_runs": "from the reactants' complex to saddle 1", "its_parts_by_ωB97M-V_kJ_per_mol": {"energy_in_a_vacuum": 62.5, "the_continuum": -7.6, "zero_point_energy": -8.6, "thermal_enthalpy": 0.7, "minus_T_times_entropy": -0.6}, "the_same_rise_by_the_structures'_B3LYP-D4_kJ_per_mol": 59.3}, "rates": [{"celsius": 25, "barrier_by_ωB97M-V_kJ_per_mol": 46.3, "log10_of_the_rate_per_second_with_1_mol_per_L_of_etchant": {"ωB97M-V": 4.7, "PBE0-D3(BJ)": 3.4, "r²SCAN-D4": 4.0, "LC-ωPBE-D3(BJ)": 4.7, "ωB97M-V in C-PCM": 5.3}}, {"celsius": 80, "barrier_by_ωB97M-V_kJ_per_mol": 46.0, "log10_of_the_rate_per_second_with_1_mol_per_L_of_etchant": {"ωB97M-V": 6.1, "PBE0-D3(BJ)": 5.0, "r²SCAN-D4": 5.5, "LC-ωPBE-D3(BJ)": 6.1, "ωB97M-V in C-PCM": 6.6}}, {"celsius": 160, "barrier_by_ωB97M-V_kJ_per_mol": 45.3, "log10_of_the_rate_per_second_with_1_mol_per_L_of_etchant": {"ωB97M-V": 7.5, "PBE0-D3(BJ)": 6.6, "r²SCAN-D4": 7.1, "LC-ωPBE-D3(BJ)": 7.5, "ωB97M-V in C-PCM": 7.9}}], "net_reaction": {"about": "That bond's reaction with the neutral reagent, between separate molecules in the continuum with no explicit water, each at 1 mol/L but for water, which is pure. Against eight measured equilibria, ωB97M-V's net reactions are 28 kJ/mol (109%) too favourable for the four in which HF replaces a borate's OH, and 6 (47%) off on average for the rest.", "smiles": "O + [OH][Zr]([O][SiH3])([O][SiH3])[O][SiH3] >> O[SiH3] + [OH][Zr]([OH])([O][SiH3])[O][SiH3]", "free_energy_at_25_C_kJ_per_mol": {"ωB97M-V": 18.8, "PBE0-D3(BJ)": 19.9, "r²SCAN-D4": 18.4, "LC-ωPBE-D3(BJ)": 20.7, "CCSD(T)": 22.2, "ωB97M-V in C-PCM": 19.3}, "energy_without_thermal_terms_by_ωB97M-V_kJ_per_mol": 31.9}, "starts_in_the_search": 12289, "series": ["M(OSiH₃)₂(OH)–OSiH₃, in which what changes is the element M", "Zr(OSiH₃)₂(OH)–OSiH₃ with each etchant"], "structures_ang": {"the separate cluster": ["O -0.177 1.186 2.701", "Zr -0.096 0.355 0.902", "O -0.462 1.687 -0.505", "Si -0.640 2.580 -1.862", "O -1.450 -1.080 0.839", "Si -2.496 -2.246 0.376", "O 1.692 -0.404 0.566", "Si 3.131 -1.044 0.136", "H 0.309 1.961 3.020", "H -0.768 4.020 -1.515", "H 0.538 2.410 -2.753", "H -1.858 2.160 -2.602", "H -1.784 -3.538 0.197", "H -3.550 -2.425 1.408", "H -3.148 -1.882 -0.909", "H 2.962 -2.459 -0.288", "H 4.076 -1.004 1.283", "H 3.722 -0.279 -0.993"], "the reactants' complex": ["O -1.849 0.973 0.383", "Zr -0.035 -0.021 -0.628", "O 0.408 1.779 -1.327", "Si 0.589 3.395 -1.463", "O 1.614 -1.038 -1.058", "Si 2.767 -2.185 -0.932", "O -1.291 -0.734 -1.986", "Si -2.591 -1.399 -2.714", "O 1.058 -1.795 2.712", "O -0.745 -1.760 0.703", "O -0.707 2.555 2.258", "O 0.937 0.570 1.347", "H -1.613 1.604 1.110", "H 1.988 3.728 -1.839", "H -0.321 3.934 -2.507", "H 0.277 4.069 -0.173", "H 2.378 -3.404 -1.689", "H 2.976 -2.566 0.491", "H 4.056 -1.683 -1.477", "H -2.270 -1.742 -4.124", "H -3.737 -0.451 -2.708", "H -3.005 -2.641 -2.009", "H 1.861 -2.320 2.559", "H -2.541 0.391 0.734", "H 0.834 -1.921 3.648", "H -0.161 -1.954 1.481", "H -0.916 -2.605 0.257", "H -1.021 2.641 3.172", "H -0.490 3.456 1.967", "H 1.074 -0.172 1.983", "H 0.472 1.295 1.829"], "saddle 1": ["O -0.054 0.762 1.830", "Zr 0.625 0.478 -0.346", "O -1.230 -0.162 -0.649", "Si -2.860 -0.184 -0.674", "O 1.700 -1.028 0.369", "Si 2.257 -2.218 1.331", "O 0.574 -1.938 -2.186", "Si -0.468 -3.120 -1.652", "O 1.364 0.945 -2.133", "O -1.833 2.804 1.764", "O -0.171 2.638 -0.364", "O 2.346 1.759 0.570", "H 0.648 0.914 2.483", "H -3.414 1.021 -0.002", "H -3.373 -1.389 0.029", "H -3.359 -0.209 -2.074", "H 3.578 -1.849 1.907", "H 1.315 -2.481 2.451", "H 2.421 -3.473 0.550", "H -1.796 -2.785 -2.207", "H -0.534 -3.176 -0.173", "H -0.026 -4.444 -2.158", "H 1.525 -2.114 -2.127", "H -1.816 3.545 2.390", "H 1.819 1.753 -2.409", "H -2.770 2.585 1.636", "H -0.740 1.459 1.988", "H -0.505 2.949 -1.220", "H -0.855 2.862 0.316", "H 2.390 2.692 0.303", "H 3.243 1.404 0.458"], "the products' complex": ["O -0.301 -0.711 0.847", "Zr 1.316 -0.356 -0.730", "O 2.653 0.263 0.599", "Si 3.342 0.876 1.944", "O 1.603 -2.316 -0.626", "Si 1.486 -3.933 -0.465", "O -1.973 1.415 0.690", "Si -2.732 2.330 1.861", "O -3.043 0.229 -1.427", "O 0.401 1.759 -0.592", "O -0.535 -0.623 -2.051", "O 2.264 0.083 -2.410", "H -0.989 -0.008 0.949", "H 2.669 2.140 2.347", "H 3.241 -0.089 3.072", "H 4.779 1.165 1.700", "H 2.634 -4.462 0.319", "H 0.228 -4.299 0.239", "H 1.485 -4.593 -1.798", "H -3.333 3.543 1.256", "H -3.789 1.534 2.529", "H -1.674 2.701 2.824", "H -3.689 -0.474 -1.245", "H -0.764 -1.564 0.852", "H -3.452 0.783 -2.113", "H -2.497 1.044 -0.075", "H 0.969 2.441 -0.199", "H -0.420 -0.445 -2.998", "H -1.454 -0.331 -1.819", "H 2.047 0.080 -3.352", "H -0.471 1.818 -0.127"]}, "run_times": ["search by a learned potential (OrbMol-v2) plus a model of solvation (31 atoms): 596 s on 32 vCPUs (AMD EPYC).", "convergence of saddles, with the descents to their ends, by B3LYP-D4 in C-PCM water, in PySCF, 2 runs (31 atoms): 883 to 987 s each on 16 vCPUs (AMD EPYC).", "relaxation of the lowest candidates by B3LYP-D4 in C-PCM water, in PySCF, 2 runs (31 atoms): 782 to 1,012 s each on 16 vCPUs (Intel Xeon).", "search by a learned potential (OrbMol-v2) plus a model of solvation, 6 runs (13 to 31 atoms): 116 to 903 s each on 16 vCPUs (AMD EPYC, Intel Xeon).", "vibrations by B3LYP-D4 in C-PCM water, in PySCF, 3 runs (31 atoms): 1,042 to 1,336 s each on 32 vCPUs (AMD EPYC).", "def2-TZVPD single points in PySCF, in four functionals in SMD water, and in ωB97M-V also in C-PCM and a vacuum, 4 runs (31 atoms): 795 to 850 s each on 8 vCPUs (AMD EPYC).", "relaxation of the lowest candidates by B3LYP-D4 in C-PCM water, in PySCF, 2 runs (15 to 18 atoms): 261 to 265 s each on 8 vCPUs (AMD EPYC).", "vibrations by B3LYP-D4 in C-PCM water, in PySCF, 2 runs (15 to 18 atoms): 241 to 280 s each on 16 vCPUs (AMD EPYC, Intel Xeon).", "relaxation of the lowest candidates by B3LYP-D4 in C-PCM water, in PySCF, 3 runs (3 to 13 atoms): 17 to 107 s each on 4 vCPUs (AMD EPYC).", "vibrations by B3LYP-D4 in C-PCM water, in PySCF, 3 runs (3 to 13 atoms): 7 to 149 s each on 4 vCPUs (AMD EPYC, Intel Xeon).", "search by a learned potential (OrbMol-v2) plus a model of solvation, 2 runs (3 to 6 atoms): 10 to 18 s each on 4 vCPUs (AMD EPYC).", "def2-TZVPD single points in PySCF, in four functionals in SMD water, and in ωB97M-V also in C-PCM and a vacuum, 5 runs (3 to 18 atoms): 18 to 545 s each on 4 vCPUs (AMD EPYC)."]}